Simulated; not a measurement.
{"formula": "Lu3Cu4Ge4", "space_group": "Immm", "property": "relaxed structure and formation energy", "method": {"name": "r²SCAN", "program": "dft", "known_error": "On alloys and other crystals with few anions or none in our tests, it missed measured formation enthalpies by 0.05 eV per atom and volumes by 1.5% on average. Its competing phases and elements may have used one too. Put on one zero, their energies agreed within 0.13 meV per atom in nine of ten, but about one magnetic run in fifty ended in another state."}, "notes": ["A learned potential took the relaxation's first steps, and DFT finished it. No distortion of lower symmetry was looked for, except any that an order of spins or orbitals brings, so the crystal may be unstable against one.", "The hull is built from a list of measured and predicted phases of these elements, in the same method. Most of those were relaxed by a learned potential and then loosely by DFT, which in a few left the potential's cell as it was.", "In our tests the cohesive energies of 22 transition metals missed by 0.4 eV per atom on average, and a compound carries its elements' errors in proportion.", "The states at the Fermi level are averaged over about 0.1 eV.", "A label such as Lu1 counts that element's sites, in the structure's order.", "The formation energy is relative to hcp Lu (ferromagnetic in r²SCAN, unlike the real metal; the moments lower it by about 25 meV per atom), fcc Cu and diamond Ge.", "Our list of phases has no other structure of this formula, so none was compared."], "structure": {"cell": {"a": 4.101, "b": 6.564, "c": 13.609}, "sites": [["Lu", "2a", 0, 0, 0], ["Lu", "4j", 0.5, 0, 0.371], ["Cu", "8l", 0, 0.3089, 0.3295], ["Ge", "4h", 0, 0.193, 0.5], ["Ge", "4i", 0, 0, 0.2168]], "relaxed_in": "r²SCAN", "before_relaxation": {"source": "a calculated one from the Materials Project", "space_group": "Immm", "cell": {"a": 4.115, "b": 6.539, "c": 13.643}, "sites": [["Lu", "2a", 0, 0, 0], ["Lu", "4j", 0.5, 0, 0.3706], ["Cu", "8l", 0, 0.3086, 0.3309], ["Ge", "4h", 0, 0.1923, 0.5], ["Ge", "4i", 0, 0, 0.2145]]}}, "values": {"formation_energy_eV_per_atom": -0.636, "energy_above_hull_meV_per_atom": 0, "cohesive_energy_eV_per_atom": 4.64, "band_gap_eV": 0.0, "states_at_fermi_level_per_eV_per_atom": 0.18, "unenhanced_sommerfeld_coefficient_mJ_per_K2_per_mol_of_atoms": 0.43, "density_g_per_cm3": 9.7, "volume_Å3_per_atom": 16.65, "magnetic_order": "none", "dimensions_of_bonding": 3, "is_polar": false, "nearest_neighbours_Å": {"Cu–Ge": 2.44, "Lu–Ge": 2.87}, "neighbours": {"Lu1": "6 Ge (4 at 2.87 and 2 at 2.95 Å) and 8 Cu at 3.34 Å", "Lu2": "6 Ge (2 at 2.93 and 4 at 2.98 Å), 6 Cu (4 at 2.94 and 2 at 3.00 Å) and 1 Lu at 3.51 Å [2 more Ge at 3.49 Å]", "Cu": "4 Ge (1 at 2.44, 2 at 2.49 and 1 at 2.54 Å), 1 Cu at 2.51 Å and 5 Lu (2 at 2.94, 1 at 3.00 and 2 at 3.34 Å) [2 more Cu at 3.08 Å]", "Ge1": "2 Cu at 2.44 Å, 1 Ge at 2.53 Å and 6 Lu (2 at 2.87 and 4 at 2.98 Å)", "Ge2": "6 Cu (4 at 2.49 and 2 at 2.54 Å) and 3 Lu (2 at 2.93 and 1 at 2.95 Å) [2 more Lu at 3.49 Å]"}, "lowest_mixture_of_other_formulas": [{"formula": "LuCuGe", "space_group": "P6_3mc", "share_of_atoms": 0.545, "formation_energy_eV_per_atom": -0.709, "structure_is_by_analogy": true}, {"formula": "LuCu2Ge2", "space_group": "I4/mmm", "share_of_atoms": 0.455, "formation_energy_eV_per_atom": -0.46, "structure_is_by_analogy": true}], "energy_above_that_mixture_meV_per_atom": -40}, "notes_on_the_results": {"notes": ["The relaxed crystal is itself among the listed phases, one from the Materials Project, and the Materials Project or the COD lists a sample in its space group.", "No lower state came from starting with parallel spins."]}, "run_times": {"relaxation_and_ground_state": ["r²SCAN single point, 5 runs (11 atoms): from 13 s (200 k-points, light settings) to 29 s (480 k-points) on 4 vCPUs (AMD EPYC), summing to 1.9 min.", "r²SCAN relaxation, 2 runs (11 atoms): 16 s (240 k-points, 5 steps) and 23 s (480 k-points, 3 steps) on 16 vCPUs (AMD EPYC).", "r²SCAN single point with band energies (11 atoms, 240 k-points, bands at 193 k-points): 21 s on 16 vCPUs (AMD EPYC).", "Together these used 23 vCPU-minutes."]}}